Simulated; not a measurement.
{"formula": "Sr2CaBN3", "space_group": "P4/mmm", "property": "point defect", "of": {"defect": "O on N's site", "site": ["N", "1a", 0, 0, 0]}, "method": {"name": "r²SCAN supercell at one k-point, searched from several starting structures in PBEsol, relaxed in VASP, given its energies by single points in our DFT code, corrected for its size, and set against HSE06's band edges", "program": "VASP 6.6.1 for the supercells' structures, with our DFT code for their energies, our DFT code for the band edges and the permittivity, and pydefect 0.10.1 for the correction", "known_error": "Twenty donors' levels were 0.15 eV from measured ones on average, but the seven deeper than 0.1 eV were 0.4 off and the worst 1.4; formation energies were 0.5 eV off for Schottky and Frenkel pairs, nearly all in halides, and a like calculation of neutral oxygen vacancies was 0.8 eV off. All those tests but the oxygen vacancies' had VASP's energies for the supercells, and not our DFT code's. The cells weren't relaxed again in our DFT code, which would usually change the energies only slightly."}, "notes": ["Charges from +1 to −1 were calculated, in a supercell of 56 atoms whose images lie 10.5 Å apart. There, at one mean-value k-point, away from Γ, VASP relaxed twelve defect structures with PBEsol, and then, with r²SCAN, the best at each charge that the defect held. A relaxation stops, often at its first step in the second functional, once it is predicted to gain under 4 meV more in the first or 8 meV in the second, and that gain is counted. One that runs out of steps may have up to 50 meV left. The size correction (after Kumagai and Oba) uses a static permittivity of 24 to 124 by axis. Of two sites it is on the one that is lowest at a charge of +1, by 2.14 eV in PBEsol. Its other charges were started only there, and on another site its levels may differ.", "Only the nearest neighbours are listed, so longer bonds may be left out.", "The remaining notes are on the crystal's structure and ground state.", "The gap in r²SCAN is typically 20 to 30% too narrow, by our tests."], "caution": "Some of these results are doubtful; see the notes after them.", "values": {"host_band_gap_eV": 1.7, "stable_charges": [1, 0], "further_charges_may_be_stable": true, "transition_levels": [{"charges": "+1/0", "above_valence_band_eV": 1.7, "below_conduction_band_eV": 0.0, "kind": "shallow donor"}], "formation_energy_with_fermi_level_at_valence_band_top_eV": {"+1": -0.96, "0": 0.73}, "formation_energy_with_fermi_level_in_mid_gap_eV": -0.11, "growth_for_these_energies": {"favours_the_defect": "most", "chemical_potentials_from_elements_at_0_K_eV": {"O": -5.91, "N": -1.73}, "in_equilibrium_with": ["the phases into which the crystal would decompose, in its place", "solid Ca₃BN₃ from the Materials Project", "solid Sr₃BN₃ (structure by analogy)", "solid CaO from the Materials Project", "solid Sr₂N from the Materials Project", "solid Sr₃B₂N₄ from OQMD"]}}, "structure": {"cell": {"a": 3.716, "c": 8.379}, "sites": [["Sr", "2g", 0, 0, 0.2849], ["Ca", "1c", 0.5, 0.5, 0], ["B", "1d", 0.5, 0.5, 0.5], ["N", "1a", 0, 0, 0], ["N", "2h", 0.5, 0.5, 0.3392]], "relaxed_in": "r²SCAN", "starting_structure": "a calculated one, made by putting other elements into a structure from the Materials Project or the Crystallography Open Database and relaxing it with the learned potential PET-OMat"}, "ground_state": {"method": "r²SCAN", "program": "our DFT code", "energy_above_hull_meV_per_atom": 18, "magnetic_order": "none"}, "notes_on_the_results": {"notes": ["Aligned by the mean electrostatic potential, HSE06's valence-band top lies 0.41 eV below r²SCAN's, and its conduction-band bottom 0.04 eV above r²SCAN's, whose gap is 1.25 eV with the supercell's settings. Unless it is said below, a deep level stays put while those edges move, so its depth changes by that edge's shift.", "The formation energies and levels are from single points in our DFT code with r²SCAN, at the same k-point, on the structures that VASP relaxed: the perfect cell's and the defect's at a charge of +1. The elements' energies are our DFT code's too, as the chemical potentials are. The structures, the spins, the orbitals that decide which states count and the band masses are VASP's. So are r²SCAN's own gap and band edges above.", "The level (+1/0) is shallow: no deeper state of its electron was found by a search that began in PBEsol, and a hydrogen-like model with a calculated band mass of 0.34 free-electron masses binds it by under 0.01 eV.", "At a charge of +1, it has 2 Sr at 2.33 Å and 2 Ca at 2.47 Å, where N had 2 Sr at 2.39 Å and 4 Ca at 2.63 Å (of which 2 Ca are now 3.05 Å away), and lies 0.3 Å off the site.", "These energies put the crystal 18 meV per atom above its competing phases of other formulas, which is within the functional's error, so it is taken as level with them, which narrows the chemical potentials' range or fixes them.", "At a charge of −1 the extra electrons spread widely from each of the search's usual starting structures that settled in PBEsol, whose conduction band lies too low. So four distorted starting structures were relaxed again at a k-point where that band lies 0.20 eV higher. None gave a settled structure with those electrons localised in the gap. A DX centre isn't ruled out.", "N₂ and O₂ are taken as no richer than at 1000 K and 1 bar, and all else is at 0 K. With the Fermi level less than 0.96 eV above the valence-band top its energy is below zero, so it would form until it had pushed the Fermi level back."]}, "run_times": {"this_property": ["Our DFT code, r²SCAN single point (7 atoms, 72 k-points): 5 s on 4 vCPUs (AMD EPYC).", "Our DFT code, HSE06 single point with band energies (7 atoms, 128 k-points, bands at 1 k-point): 24 s on 16 vCPUs (AMD EPYC).", "Our DFT code, r²SCAN single point with band energies (7 atoms, 216 k-points, bands at 4 k-points): 5 s on 4 vCPUs (AMD EPYC).", "Our DFT code, r²SCAN DFPT Γ-point phonons, permittivity and Born charges with their ground state (7 atoms, 196 k-points, further k-points of its own for the field's response): 16 s on 16 vCPUs (AMD EPYC).", "Our DFT code, r²SCAN DFPT Γ-point phonons with their ground state (7 atoms, 768 k-points): 27 s on 16 vCPUs (AMD EPYC).", "pydefect, finite-size charge corrections, 14 runs: 2 to 3 s each on 4 vCPUs (AMD EPYC), summing to 40 s.", "Our DFT code, r²SCAN single point, 2 runs (56 atoms, 1 k-point): 23 s and 34 s (charged cell) on 4 vCPUs (Intel Xeon).", "Its runs, timed or not, include those on the perfect crystal, and any on an element, but not those behind its hull of competing phases."]}}